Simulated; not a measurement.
{"formula": "Pd4B", "space_group": "C2/c", "property": "surface energy and work function", "of": {"face": "(0 1 0)", "termination": "2 Pd, with B at 1.39 Å beneath it as cut"}, "method": {"name": "r²SCAN on a slab", "program": "dft", "known_error": "In our r²SCAN tests, work functions were 0.2 eV too low on average and up to 0.7 (37 faces of 16 crystals), and five elements' mean surface energies within 21% of measurement; compounds' are untested."}, "notes": ["The surface stress is rough: in our test on one face of a metal, it went from 0.8 to 1.9 N/m with the mesh and the thickness.", "The cut breaks 50.9 Pd–Pd (2.81 to 2.90 Å) bonds per nm², for the two new faces together.", "The slab is bare and stoichiometric. A learned potential (PET-OMat) chose its cut and starting positions, from which r²SCAN relaxed it. A reconstruction may have been missed, and no other thickness was tried."], "values": {"surface_energy_J_per_m2": 1.6, "work_function_eV": 4.44, "tensile_surface_stress_averaged_over_directions_N_per_m": 1.3, "outer_atoms_move_out_from_slab_middle_A": {"Pd": -0.07}}, "structure": {"cell": {"a": 5.748, "b": 11.534, "c": 4.955, "beta": 124.11}, "sites": [["Pd", "8f", 0.2435, 0.0579, 0.2509], ["Pd", "8f", 0.2463, 0.186, 0.7422], ["B", "4e", 0, 0.6786, 0.25]], "relaxed_in": "r²SCAN", "starting_structure": "a calculated one from the Alexandria database", "slab": {"atoms": 30, "thickness_A": 17.3, "surface_cell": {"a": 4.96, "b": 5.06, "gamma": 110.0}}}, "ground_state": {"method": "r²SCAN", "program": "dft", "energy_above_hull_meV_per_atom": 0, "magnetic_order": "none"}, "run_times": {"this_property": ["The learned potential PET-OMat, first guess at the structure, which DFT may not use (10 atoms): 17 s on 4 vCPUs (Intel Xeon).", "The learned potential PET-OMat, screening and relaxations of candidate slabs, 4 runs (at most 112 atoms): from 44 s (1 face) to 3.2 min (15 faces) on 16 vCPUs, summing to 5.5 min.", "r²SCAN relaxation in a fixed cell, 3 runs (30 atoms, cell with vacuum, 4 steps): from 41 s (64 k-points) to 56 s (48 k-points) on 16 vCPUs (AMD EPYC), summing to 2.3 min.", "r²SCAN single point, 3 runs (30 atoms, cell with vacuum): from 57 s to 60 s (both of those: 99 k-points) on 16 vCPUs (AMD EPYC), summing to 2.9 min.", "r²SCAN single point, 3 runs (10 atoms): from 47 s (1,452 k-points) to 2.2 min (1,485 k-points) on 4 vCPUs, summing to 5.0 min.", "Together these used 3.2 vCPU-hours.", "These runs were for 3 cuts of its faces together."]}}